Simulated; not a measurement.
{"formula": "SeS", "space_group": "C2", "property": "Seebeck coefficient against doping and temperature", "of": {"carriers": "holes"}, "method": {"name": "Boltzmann equation at a constant relaxation time, on HSE06's bands with spin–orbit coupling, as our own script fitted them to its levels and r²SCAN's", "program": "The DFT code and BoltzTraP2 26.3.1", "known_error": "In our only tests with gaps over 1 eV in r²SCAN, on three oxides and TiCoSb, whose gaps reach 2.2 eV, it fell short of all 14 measured coefficients, typically by a third."}, "notes": ["BoltzTraP2 interpolated the bands from 602 k-points that symmetry leaves distinct, and misses further points near the edges by about 1 meV.", "Each mass is that of one parabolic band with as many holes and the same conductivity or Seebeck coefficient.", "The values without an axis are for grains of all orientations side by side. In so low a symmetry the axes are the conductivity's principal ones, which are found anew at each doping and temperature.", "While one sign of carrier conducts, the coefficient depends on how the relaxation time changes with energy, and not on its length. The second set of values has scattering in proportion to the density of states, which in doped crystals missed measurements by more, nearly always falling short, and sometimes had the wrong sign.", "Doping only moves the Fermi level in the static crystal's bands, which is crude at 10²¹ per cm³. Phonon drag and polarons are left out, and whether the crystal can be so doped or so heated isn't calculated.", "The remaining notes are on the crystal's structure and ground state.", "The gap in r²SCAN+rVV10 is typically 20 to 30% too narrow, by our tests."], "caution": "Some of these results are doubtful; see the notes after them.", "values": {"net_doping_per_cm3": [1e+18, 1e+19, 1e+20, 1e+21], "seebeck_coefficient_microvolt_per_K": {"300 K": [556, 359, 174, 56], "600 K": [656, 459, 266, 112], "900 K": [721, 523, 327, 155]}, "seebeck_coefficient_with_scattering_by_density_of_states_microvolt_per_K": {"300 K": [498, 302, 123, 14], "600 K": [587, 390, 197, 43], "900 K": [644, 445, 250, 79]}, "seebeck_coefficient_by_axis_microvolt_per_K": {"best conducting": {"300 K": [554, 357, 173, 53], "600 K": [650, 452, 259, 96], "900 K": [704, 506, 310, 129]}, "second": {"300 K": [562, 365, 181, 70], "600 K": [677, 480, 288, 142], "900 K": [754, 556, 361, 189]}, "third": {"300 K": [554, 356, 169, 35], "600 K": [638, 440, 246, 90], "900 K": [700, 502, 307, 141]}}, "conductivity_over_relaxation_time_1e18_per_ohm_m_s": {"300 K": [0.029, 0.29, 2.8, 21], "600 K": [0.025, 0.25, 2.4, 19], "900 K": [0.021, 0.21, 2.0, 17]}, "conductivity_over_relaxation_time_by_axis_1e18_per_ohm_m_s": {"best conducting": {"300 K": [0.047, 0.47, 4.5, 34], "600 K": [0.04, 0.4, 3.8, 29], "900 K": [0.032, 0.32, 3.1, 24]}, "second": {"300 K": [0.024, 0.24, 2.4, 21], "600 K": [0.023, 0.23, 2.2, 21], "900 K": [0.022, 0.22, 2.2, 21]}, "third": {"300 K": [0.015, 0.15, 1.4, 8.5], "600 K": [0.012, 0.12, 1.1, 7.6], "900 K": [0.0091, 0.091, 0.88, 6.7]}}, "fermi_level_below_the_valence_band_top_eV": {"300 K": [-0.1, -0.04, 0.03, 0.18], "600 K": [-0.27, -0.15, -0.02, 0.16], "900 K": [-0.46, -0.28, -0.1, 0.13]}, "conductivity_mass_in_electron_masses": {"300 K": [0.98, 0.98, 1.0, 1.3], "600 K": [1.1, 1.1, 1.2, 1.4], "900 K": [1.4, 1.4, 1.4, 1.6]}, "seebeck_mass_in_electron_masses": {"300 K": [1.6, 1.6, 1.6, 1.9], "600 K": [1.8, 1.8, 1.8, 2.1], "900 K": [1.9, 1.9, 2.0, 2.1]}, "highest_power_factor_over_relaxation_time_1e10_W_per_m_K2_s": {"300 K": 8.8, "600 K": 25, "900 K": 42}, "doping_at_that_power_factor_per_cm3": {"300 K": 2e+20, "600 K": 7e+20, "900 K": 1e+21}, "seebeck_coefficient_at_that_power_factor_microvolt_per_K": {"300 K": 138, "600 K": 130, "900 K": 155}, "gap_of_these_bands_eV": 2.19}, "structure": {"cell": {"a": 8.059, "b": 5.379, "c": 5.013, "beta": 89.93}, "sites": [["Se", "4c", 0.1086, 0, 0.1683], ["S", "4c", 0.0966, 0.3586, 0.3541]], "relaxed_in": "r²SCAN+rVV10", "starting_structure": "a calculated one from the Alexandria database"}, "ground_state": {"method": "r²SCAN+rVV10", "program": "dft", "energy_above_hull_meV_per_atom": 56, "magnetic_order": "none"}, "notes_on_the_results": {"notes": ["The bands are r²SCAN's, corrected by a fit to HSE06's own levels at 65 k-points. Near the edges the fit misses a point that is left out of it by about 3 meV, on average.", "The bands have a gap of 2.19 eV, against a gap of 1.52 eV in r²SCAN with spin–orbit coupling.", "Within 0.3 eV of their top, the valence bands have maxima at a point near k = (0.01, 0.44, 0) (2 valleys) and at the zone-boundary point k = (1, 0, 0.5) (one valley, 0.28 eV lower). Here k is in the reciprocal axes of the conventional cell. Valleys with a barrier of under 15 meV between them count as one.", "The highest power factor is sought among the dopings of 10¹⁷ to 10²¹ per cm³ that give the coefficient the carriers' own sign, and leave the Fermi level within 0.5 eV of the gap. At 900 K it is still rising at one of those limits.", "The remaining notes are on the crystal's structure and ground state.", "The crystal's relaxation moved far from the starting structure.", "Another structure of this formula, one built by analogy with a form of TeSe, in space group P1, lies 13 meV per atom below the crystal."]}, "run_times": {"this_property": ["r²SCAN single point, 2 runs (4 atoms): 7 s (72 k-points) and 13 s (360 k-points) on 4 vCPUs (AMD EPYC).", "r²SCAN single point with band energies, 2 runs (4 atoms, 72 k-points): 6 s (bands at 39 k-points) and 12 s (bands at 155 k-points) on 4 vCPUs (AMD EPYC).", "r²SCAN+SOC single point with band energies, 3 runs (4 atoms, 72 k-points): from 10 s (bands at 105 k-points) to 21 s (bands at 259 k-points) on 16 vCPUs (AMD EPYC), summing to 51 s.", "r²SCAN+SOC single point with band energies, 3 runs (4 atoms, 72 k-points): from 10 s (bands at 7 k-points) to 14 s (bands at 35 k-points) on 4 vCPUs (AMD EPYC), summing to 35 s.", "Gaussian-process model of a hybrid's correction to the bands, 3 runs: 3 to 4 s each on 4 vCPUs (AMD EPYC), summing to 11 s.", "HSE06+SOC single point with band energies, 2 runs (4 atoms, 48 k-points, light settings): 36 s (bands at 20 k-points) and 46 s (bands at 28 k-points) on 16 vCPUs (AMD EPYC).", "BoltzTraP2, band interpolation and Boltzmann transport (4 atoms, 10 bands, 602 irreducible k-points): 15 s on 4 vCPUs (AMD EPYC).", "BoltzTraP2, band interpolation and search for valleys (4 atoms, 10 bands, 602 irreducible k-points): 8 s on 4 vCPUs (AMD EPYC).", "Together these used 43 vCPU-minutes."]}}